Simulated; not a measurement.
{"formula": "Fe3Si", "space_group": "P4/mmm", "property": "magnetic ground state among collinear orders", "method": {"name": "r²SCAN", "program": "dft", "known_error": "On metals of V to Ni other than oxides and halides in our tests, it told rightly whether a magnet has a net moment or is an antiferromagnet in 82 of 96, made strong magnets' net moments 14% too large on average, and gave moments to 13 of 22 that have no magnetic order. Its competing phases and elements may have used any of our builds. Put on one zero, their energies agreed within 0.13 meV per atom in nine of ten, but about one magnetic run in fifty ended in another state."}, "notes": ["The moments are spins alone, and a site's is that within a sphere whose radius is about 0.4 of its atom's shortest bond.", "A label such as Fe1 counts that element's sites, in the structure's order.", "Moments that are too large can reverse the polarisation's sign, as they do in iron.", "r²SCAN puts the magnetic metals Cr, Fe and Co too low in energy beside many of their compounds, so one that has been made can seem unstable, most of all where that element is among its competing phases.", "In our tests r²SCAN made most magnetic metals' net moments too large, a few by over half. A weak moment can be several times too large, and even a large one may not be real."], "caution": "Some of these results are doubtful; see the notes after them.", "structure": {"cell": {"a": 2.978, "c": 5.179}, "sites": [["Fe", "1a", 0, 0, 0], ["Fe", "2h", 0.5, 0.5, 0.262], ["Si", "1b", 0, 0, 0.5]], "relaxed_in": "r²SCAN", "starting_structure": "a calculated one from the Materials Project"}, "values": {"magnetic_order": "ferromagnetic", "kind_of_order_is_decided_in_this_method": true, "net_moment_μB_per_formula_unit": 7.14, "magnetisation_T": 1.81, "site_moments_μB": {"Fe1": 2.87, "Fe2": 2.35, "Si": -0.12}, "spin_polarisation_at_fermi_level_percent": -19, "list_of_orders": [{"order": "parallel spins", "energy_meV_per_magnetic_atom": 0}, {"order": "spins opposed in all of the Fe2–Fe2 pairs at 2.46 Å and none of the Fe1–Fe2 pairs at 2.50 Å", "energy_meV_per_magnetic_atom": 49}, {"order": "spins opposed in none of the Fe2–Fe2 pairs at 2.46 Å and 1/4 of the Fe1–Fe2 pairs at 2.50 Å", "energy_meV_per_magnetic_atom": 122}]}, "measured": ["Measured on Fe3Si (Fm-3m): saturation magnetisation 1.24 T.", "Measured on Fe3Si (D0_3 (AlFe3 type), Fm-3m): saturation moment per atom 1.21 μB (6.5 K).", "Measured on Fe3Si (Fm-3m): saturation moment per atom 1.2 μB (saturation magnetization)."], "ground_state": {"method": "r²SCAN", "program": "dft", "energy_above_hull_meV_per_atom": 78}, "notes_on_the_results": {"notes": ["By their coarse meshes of k-points, the list's energies can be several meV off.", "The polarisation is averaged over about 0.1 eV, and is negative since it favours the minority spin.", "The crystal lies 78 meV per atom above another structure of this formula, one from our own calculations in space group Pm-3n.", "Another structure of this formula, a measured one (COD 9015475) in space group Fm-3m, lies 63 meV per atom below the crystal.", "This is the lowest state found from 20 collinear starts. The list's distances and energies, per Fe, are from rougher runs with fewer k-points, on the structure relaxed from parallel spins. With the two compared states relaxed and with the full k-points, the best other state lies 16.7 meV per Fe higher. The list leaves out further states, from +225 up.", "The best other state, which lay at +49 meV per Fe in the rougher runs, has relaxed into a structure that differs from the ground state's by a strain of up to 3.7% and shifts of up to 0.03 Å. A start with parallel spins that is relaxed from there reaches no clearly lower form."]}}